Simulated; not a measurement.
{"formula": "Ni2ZrSn", "space_group": "Fm-3m", "property": "the elastic constants, and the bulk, shear and Young's moduli, in a hybrid", "method": {"name": "small strains in a hybrid, starting from the crystal as relaxed in PBE0", "program": "dft", "run_in": "PBE0", "as_run": ["The DFT code strained the relaxed crystal in PBE0. Its stresses are corrected for a coarse k-mesh by runs of r²SCAN. r²SCAN has next to no gap there, so that correction is rough. With unscreened exchange a metal's shear constants may be further off."], "in_general": "The crystal is strained slightly along each independent direction, in the hybrid that relaxed it and its own magnetic order. Each cell's atoms are relaxed on a coarse k-mesh, and r²SCAN's change of stress on a fine one corrects for that, except in a magnetic or correlated insulator, or where a strain nearly closes r²SCAN's gap. The moduli are Hill's means at 0 K. The DFT code relaxes the crystal and each strained cell's atoms, and gives the stresses. Our own scripts combine them and fit the constants.", "caveats": ["Those differ slightly, which adds to the error of any difference between the runs, and can by itself fail a check."]}, "caution": "Some of these results are doubtful; see the notes after them.", "structure": {"cell": {"a": 6.253}, "sites": [["Ni", "8c", 0.25, 0.25, 0.25], ["Zr", "4a", 0, 0, 0], ["Sn", "4b", 0.5, 0.5, 0.5]], "relaxed_in": "PBE0", "starting_structure": "a measured one from the Crystallography Open Database"}, "values": {"bulk_modulus_in_GPa": 164, "shear_modulus_in_GPa": 58, "Young's_modulus_in_GPa": 156}, "notes_on_the_results": {"notes": ["The DFT code strained the relaxed crystal in PBE0. Its stresses are corrected for a coarse k-mesh by runs of r²SCAN. r²SCAN has next to no gap there, so that correction is rough. With unscreened exchange a metal's shear constants may be further off.", "Elastic constants in GPa (atoms relaxed under strains of about 2%): C₁₁ = 207, C₁₂ = 143, C₄₄ = 85.7.", "A polycrystal, by Hill's mean: bulk modulus 164 GPa, shear modulus 58.0 GPa, Young's modulus 156 GPa, Poisson's ratio 0.34.", "With 512 k-points on the coarse mesh in place of 343, the bulk and shear moduli are 164 and 62.5 GPa, and single strains' stiffnesses move by up to 22%.", "Held at the hybrid's lattice and not its own, and with its atoms relaxed, r²SCAN gives a bulk modulus of 166 GPa and a shear modulus of 55.3 GPa."], "on_the_method": {"caveats": ["With 512 k-points on the coarse mesh in place of 343, the bulk and shear moduli are 164 and 62.5 GPa, and single strains' stiffnesses move by up to 22%."]}}, "run_times": {"this_calculation": ["r²SCAN relaxation in a fixed cell for the elastic constants, 3 runs (4 atoms, 17×17×17 k-mesh): from 9 s (1 step) to 68 s (3 steps) on 16 vCPUs (Intel Xeon), summing to 2.2 min.", "PBE0 relaxation in a fixed cell for the elastic constants, 2 runs (4 atoms, 7×7×7 k-mesh, 3 steps): 80 s to 2.9 min each on 16 vCPUs.", "r²SCAN single point for the elastic constants, 4 runs (4 atoms): from 3 s (7×7×7 k-mesh) to 4 s (8×8×8 k-mesh) on 4 vCPUs (AMD EPYC), summing to 14 s.", "r²SCAN single point for the elastic constants, 2 runs (4 atoms, 17×17×17 k-mesh): 23 to 24 s each on 4 vCPUs (AMD EPYC).", "PBE0 single point for the elastic constants, 2 runs (4 atoms, 8×8×8 k-mesh): 91 s to 1.8 min each on 16 vCPUs.", "Together these used 2.7 vCPU-hours."]}}